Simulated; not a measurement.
{"series": "Mn adatoms on Ag(111), under strain", "what_changes": "the biaxial strain", "about": "These values are gathered from the members' own records, and the series may have further members that aren't given here. A pair of members is compared in the methods that have both. The methods disagree on it if two put it in opposite orders, each by more than any stated margin, and it's otherwise too close to tell if one is within that margin. Signs are counted likewise. A percentage is null where the mean size is within the margin. Agreement between methods doesn't show that they're right.", "quantities": [{"quantity": "barrier for hopping, in the easiest direction, in eV", "methods_and_checks": [{"for": ["3% of biaxial compression", "1.5% of biaxial compression", "1.5% of biaxial tension", "3% of biaxial tension"], "about": "Plane-wave PAW in the DFT code. Sites and paths were searched on a learned potential that was corrected to each member's first method, and were converged in every semilocal one, while any hybrid's values are single points. A barrier for hopping is the highest saddle on the lowest route that was found from the adatom's lowest site to a copy of it, less that site's energy. On flat faces, mostly of metals, r²SCAN+rVV10's barriers have a median error of 26% against 87 measurements, which misses our mark of 20%. No strained, capped, alloyed or partly covered metal was among them."}, {"for": ["no strain"], "about": "Plane-wave PAW in the DFT code. Sites and paths were searched on a learned potential that was corrected to each member's first method, and were converged in every semilocal one, while any hybrid's values are single points. A barrier for hopping is the highest saddle on the lowest route that was found from the adatom's lowest site to a copy of it, less that site's energy. On flat faces, mostly of metals, r²SCAN+rVV10's barriers have a median error of 26% against 87 measurements, which misses our mark of 20%."}], "members": [{"member": "3% of biaxial compression", "r²SCAN+rVV10": 0.038, "PBEsol": 0.043, "RPBE": 0.031}, {"member": "1.5% of biaxial compression", "r²SCAN+rVV10": 0.044, "PBEsol": 0.05, "RPBE": 0.038}, {"member": "no strain", "r²SCAN+rVV10": 0.048, "PBEsol": 0.055, "RPBE": 0.041}, {"member": "1.5% of biaxial tension", "r²SCAN+rVV10": 0.048, "PBEsol": 0.056, "RPBE": 0.041}, {"member": "3% of biaxial tension", "r²SCAN+rVV10": 0.044, "PBEsol": 0.052, "RPBE": 0.036}], "agreement": {"margin": 0.02, "all methods": {"on_each_member's_sign": {"agree": 5, "disagree": 0}, "on_each_pair's_order": {"agree": 0, "disagree": 0, "too_close_to_tell": 10}}, "PBEsol against r²SCAN+rVV10": {"on_each_member's_sign": {"agree": 5, "disagree": 0}, "on_each_pair's_order": {"agree": 0, "disagree": 0, "too_close_to_tell": 10}, "mean_difference": 0.0068, "mean_absolute_difference_as_percent_of_the_mean_size": 15.3, "mean_absolute_difference_in_changes_between_members_as_percent_of_their_mean_size": null}, "RPBE against r²SCAN+rVV10": {"on_each_member's_sign": {"agree": 5, "disagree": 0}, "on_each_pair's_order": {"agree": 0, "disagree": 0, "too_close_to_tell": 10}, "mean_difference": -0.007, "mean_absolute_difference_as_percent_of_the_mean_size": 15.8, "mean_absolute_difference_in_changes_between_members_as_percent_of_their_mean_size": null}}}, {"quantity": "adsorption energy, in eV", "methods_and_checks": ["Plane-wave PAW in the DFT code. Sites and paths were searched on a learned potential that was corrected to each member's first method, and were converged in every semilocal one, while any hybrid's values are single points. An adsorption energy is from the clean slab and the free atom, and is negative where the atom binds. Against 26 measured adsorption energies of metal atoms, nearly all on metals, r²SCAN+rVV10's median error is 26% (0.53 eV; always guessing the measured median gives 15%), and it binds too strongly in 21. That misses our mark of 10%."], "members": [{"member": "3% of biaxial compression", "r²SCAN+rVV10": -1.897, "PBEsol": -2.142, "RPBE": -1.306}, {"member": "1.5% of biaxial compression", "r²SCAN+rVV10": -1.957, "PBEsol": -2.25, "RPBE": -1.347}, {"member": "no strain", "r²SCAN+rVV10": -2.017, "PBEsol": -2.304, "RPBE": -1.407}, {"member": "1.5% of biaxial tension", "r²SCAN+rVV10": -2.035, "PBEsol": -2.307, "RPBE": -1.436}, {"member": "3% of biaxial tension", "r²SCAN+rVV10": -2.041, "PBEsol": -2.293, "RPBE": -1.467}], "agreement": {"margin": 0.02, "all methods": {"on_each_member's_sign": {"agree": 5, "disagree": 0}, "on_each_pair's_order": {"agree": 7, "disagree": 0, "too_close_to_tell": 3}}, "PBEsol against r²SCAN+rVV10": {"on_each_member's_sign": {"agree": 5, "disagree": 0}, "on_each_pair's_order": {"agree": 7, "disagree": 0, "too_close_to_tell": 3}, "mean_difference": -0.27, "mean_absolute_difference_as_percent_of_the_mean_size": 13.6, "mean_absolute_difference_in_changes_between_members_as_percent_of_their_mean_size": 35.8}, "RPBE against r²SCAN+rVV10": {"on_each_member's_sign": {"agree": 5, "disagree": 0}, "on_each_pair's_order": {"agree": 8, "disagree": 0, "too_close_to_tell": 2}, "mean_difference": 0.597, "mean_absolute_difference_as_percent_of_the_mean_size": 30.0, "mean_absolute_difference_in_changes_between_members_as_percent_of_their_mean_size": 24.9}}}]}